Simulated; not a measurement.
{"property": "how strain changes a hop's barrier", "host": "zinc-blende AlAs", "formula": "AlAs", "defect": "an interstitial Br", "symbol": "Br_i", "method": "Plane-wave PAW DFT, in a supercell of 256 sites with one k-point away from Γ, Gaussian smearing of 0.01 eV and no symmetry, at 0 K and without vibrations, dispersion or spin–orbit coupling. The starts are the lowest form and the highest saddle of the lowest path for long-range travel that a search with elastic bands had found in r²SCAN, without strain and with an older build. r²SCAN relaxed the atoms to 0.005 eV/Å without strain, and to 0.01 at each strain of the series. The saddle, to twice those forces, came from a minimum-mode search that tested its curvature and order once but not its ends, and was mostly followed by relaxations across that mode and our own Newton steps along it. HSE06 and PBEsol each moved the atoms again, without strain. Each method has its own lattice and elastic constants, and its cutoff's middle is 450 eV in r²SCAN, 390 eV in HSE06 and 390 eV in PBEsol. Each relaxed cell was searched for lower electronic states. A strained one starts from the unstrained structure and magnetic order, so another form may come lower under strain. Dipoles come from the stress less the perfect supercell's, averaged over the defect's own symmetry. Charged formation energies have Kumagai and Oba's correction, with r²SCAN's static permittivity and its slope in the strain. Their dipoles take the band edge's own slope, in place of the program's estimated offset. A barrier is a plain difference of energies.", "known_error": "This kind missed its check against measurements. The main methods missed five measured migration volumes, all small, by 93% of their mean size on average. Only one was in a host with a gap, germanium, where r²SCAN has the right sign but over twice the size. No saddle's anisotropy was checked. A migration volume can depend on the supercell's size, mostly in oxides and Ge. In r²SCAN a larger supercell changed 13 of 77 migration volumes by over 10% and 0.5 Å³, with a median of 19% among those. Ten of them were among the 32 in oxides, and two among the five in Ge.", "definitions": "Strain and stress are positive in tension. The conventional cell's a lies along x and its b in the plane of x and y, and tensors are listed as xx, yy, zz, yz, xz and xy. The elastic dipole is minus the formation energy's slope in the strain, with the atoms' chemical potentials fixed. The relaxation volume is that energy's slope in the pressure, where 1 Å³ is 6.24 meV/GPa. It's the crystal's change of volume at a fixed number of sites. An atom's listed neighbours are only its nearest, and may leave out bonds that are over about a tenth longer. A charged defect's values depend on where its electrons go, and have the Fermi level tied to the valence band's top unless they name the conduction band. Where a strain splits either edge, dipoles and slopes take its mean. The barrier is the saddle's energy over the lowest form's, which needn't lie beside it, and leaves out the defect's formation. The migration dipole is the saddle's less the mean over the lowest form's orientations, and a positive migration volume means that pressure raises the barrier. Under biaxial strain the crystal is a film on the named plane with a free face, and under uniaxial stress a bar along the named direction with free sides, both by linear elasticity. Slopes are for the printed orientation under each equivalent plane or direction. The series takes at each sign the one that lowers the energy most, as if the defect could turn, and does so for the form and the saddle separately, so it gives the easiest copy of this hop, which needn't be enough for long-range travel. The barrier's slopes hold only while a strain splits the lowest form's orientations by less than kT.", "notes": ["This charge needn't be the stable one at a given Fermi level."], "host_crystal": {"space_group": "F-43m", "a_b_c_Å": {"r²SCAN": [5.679, 5.679, 5.679], "HSE06": [5.683, 5.683, 5.683], "PBEsol": [5.674, 5.674, 5.674]}, "volume_per_atom_Å3": {"r²SCAN": 22.89, "HSE06": 22.94, "PBEsol": 22.84}, "bulk_modulus_GPa": {"r²SCAN": 76, "HSE06": 76, "PBEsol": 72}, "elastic_constants_in_r²SCAN_GPa": {"C11": 116, "C12": 55, "C44": 58}, "band_gap_eV": {"r²SCAN": 1.81, "HSE06": 2.09, "PBEsol": 1.34}, "gap_under_pressure_meV_per_GPa": {"r²SCAN": -19.6, "HSE06": -21.4, "PBEsol": -23.3}}, "lowest_form": {"charge": -1, "net_spin_μB": 0, "structure_in_r²SCAN": {"point_group_within_0.04_Å": "-43m", "in_words": "One Br lies between the sites, with 4 Al at 2.49 Å.", "nearest_atoms_Å": ["Br 0.00 0.00 0.00", "Al 1.44 -1.44 1.44", "Al -1.44 1.44 1.44", "Al -1.44 -1.44 -1.44", "Al 1.44 1.44 -1.44"]}, "Bader_charges_and_volumes_in_r²SCAN": "Br -1.02 e and 22.9 Å³; the perfect host's Al +2.11 e and 7.2 Å³; the perfect host's As -2.11 e and 38.6 Å³", "elastic_dipole_eV": {"r²SCAN": [14.1, 14.1, 14.1, 0.0, 0.0, 0.0], "HSE06": [13.8, 13.8, 13.8, 0.0, 0.0, 0.0], "PBEsol": [12.8, 12.8, 12.8, 0.0, 0.0, 0.0]}, "relaxation_volume_Å3": {"r²SCAN": 29.9, "HSE06": 29.2, "PBEsol": 28.4}, "relaxation_volume_with_the_Fermi_level_at_the_conduction_band_Å3": {"r²SCAN": 33.1, "HSE06": 32.6, "PBEsol": 32.2}}, "saddle": {"charge": -1, "net_spin_μB": 0, "structure_in_r²SCAN": {"point_group_within_0.04_Å": "1", "in_words": "One Br lies between the sites, with 1 Al at 2.35 Å and 2 Al at 2.54 to 2.61 Å. One Al has 1 Br at 2.35 Å and 3 As at 2.42 to 2.49 Å, and lies 0.69 Å from a site of Al, which in the perfect crystal has 4 neighbours at a mean 2.46 Å. The host's other largest moves are As by 0.84 Å, As by 0.44 Å and Al by 0.31 Å.", "nearest_atoms_Å": ["Al 0.17 0.75 -0.89", "Br -0.17 -0.75 0.89", "As 2.06 1.79 -1.98", "As -0.93 -1.03 -2.21", "As -1.01 2.15 0.80", "Al 0.78 -2.58 2.37", "Al -2.12 0.35 2.23", "As 2.68 -1.50 1.23", "Al -2.39 3.42 -0.64"]}, "Bader_charges_and_volumes_in_r²SCAN": "Br -0.96 e and 25.8 Å³; Al +2.10 e and 7.8 Å³", "elastic_dipole_eV": {"r²SCAN": [14.3, 15.5, 14.3, -3.7, 3.9, -6.3], "HSE06": [13.8, 14.6, 14.6, -3.3, 4.9, -4.9], "PBEsol": [12.5, 13.2, 13.2, -3.0, 4.1, -4.1]}, "relaxation_volume_Å3": {"r²SCAN": 31.1, "HSE06": 30.4, "PBEsol": 28.9}, "relaxation_volume_with_the_Fermi_level_at_the_conduction_band_Å3": {"r²SCAN": 34.3, "HSE06": 33.9, "PBEsol": 32.6}}, "hop": {"largest_moves_between_its_ends": "Br by (2.2, 0.6, -0.6) Å, As by (0.8, -1.1, 1.0) Å and Al by (-0.5, 0.5, -0.5) Å", "barrier_eV": {"r²SCAN": 0.71, "HSE06": 0.72, "PBEsol": 0.65}, "migration_dipole_eV": {"r²SCAN": [0.1, 1.3, 0.2, -3.7, 3.9, -6.3], "HSE06": [0.1, 0.8, 0.8, -3.3, 4.9, -4.9], "PBEsol": [-0.2, 0.4, 0.4, -3.0, 4.1, -4.1]}, "migration_volume_Å3": {"r²SCAN": 1.2, "HSE06": 1.2, "PBEsol": 0.4}, "slopes_of_the_barrier": {"meV_per_%_of_biaxial_strain": {"(0 0 1)": {"r²SCAN": -13, "HSE06": -1, "PBEsol": 2}, "(0 1 0)": {"r²SCAN": 9, "HSE06": -1, "PBEsol": 2}, "(1 0 0)": {"r²SCAN": -14, "HSE06": -16, "PBEsol": -10}}, "meV_per_%_of_strain_under_uniaxial_stress": {"[1 1 0]": {"r²SCAN": 57, "HSE06": 49, "PBEsol": 44}, "[1 -1 0]": {"r²SCAN": -70, "HSE06": -50, "PBEsol": -41}, "[1 0 -1]": {"r²SCAN": 44, "HSE06": 49, "PBEsol": 44}, "[0 1 1]": {"r²SCAN": 31, "HSE06": 25, "PBEsol": 25}, "[0 1 -1]": {"r²SCAN": -44, "HSE06": -41, "PBEsol": -36}, "[1 0 1]": {"r²SCAN": -35, "HSE06": -50, "PBEsol": -41}}}, "classical_rates_with_an_assumed_prefactor_of_1e13_per_s": {"at_400_°C": {"log10_of_hops_per_s": {"r²SCAN": 7.7, "HSE06": 7.6, "PBEsol": 8.1}, "factor_at_1_GPa_of_pressure": {"r²SCAN": 0.88, "HSE06": 0.87, "PBEsol": 0.95}, "range_of_the_methods_in_decades": 0.5}}}, "agreement_of_the_methods": "Each of the defect's volumes and slopes has 3 methods. Of the 14 that aren't close to zero, they differ on the sign of 2 (the biaxial slope for the barrier on (0 0 1) and the biaxial slope for the barrier on (0 1 0)), and their range is a median 22% of the largest size.", "series_in_r²SCAN": {"hydrostatic_pressure": {"volume_change_%": [-1.5, 0.0, 1.5], "pressure_GPa": [1.17, 0.0, -1.1], "lowest_form": {"mean_distance_from_Br_to_its_4_nearest_Al_Å": [2.475, 2.486, 2.497]}, "saddle": {"mean_distance_from_Br_to_its_3_nearest_Al_Å": [2.48, 2.499, 2.518]}, "barrier_eV": [0.715, 0.709, 0.699]}, "biaxial_strain_on_(0 0 1)_unless_another_is_named": {"strain_%": [-2.0, -1.0, 0.0, 1.0, 2.0], "stress_GPa": [-2.55, -1.23, 0.0, 1.15, 2.24], "volume_change_per_unit_strain": 1.05, "lowest_form": {"mean_distance_from_Br_to_its_4_nearest_Al_Å": [2.472, 2.479, 2.486, 2.494, 2.501]}, "saddle": {"plane": ["(0 1 0)", "(0 1 0)", null, "(1 0 0)", "(1 0 0)"], "mean_distance_from_Br_to_its_3_nearest_Al_Å": [2.453, 2.471, 2.499, 2.555, 2.556]}, "barrier_eV": [0.669, 0.694, 0.709, 0.687, 0.654]}, "uniaxial_stress_along_[1 1 0]_unless_another_is_named": {"strain_%": [-1.0, 0.0, 1.0], "stress_GPa": [-1.2, 0.0, 1.15], "volume_change_per_unit_strain": 0.52, "lowest_form": {"mean_distance_from_Br_to_its_4_nearest_Al_Å": [2.483, 2.486, 2.49]}, "saddle": {"direction": ["[1 1 0]", null, "[1 -1 0]"], "mean_distance_from_Br_to_its_3_nearest_Al_Å": [2.483, 2.499, 2.486]}, "barrier_eV": [0.648, 0.709, 0.631]}}, "run_times": ["r²SCAN relaxation and search for lower states of the perfect supercell, in the DFT code (256 atoms): 180 s on 32 vCPUs (AMD EPYC).", "r²SCAN relaxation and search for lower states, in the DFT code (257 atoms): 388 s on 32 vCPUs (AMD EPYC 9755).", "r²SCAN relaxations and searches for lower states under strain of the perfect supercell, in the DFT code, 6 runs (256 atoms): 453 to 1,077 s each on 32 vCPUs (AMD EPYC, Intel Xeon).", "r²SCAN relaxations and searches for lower states under strain, in the DFT code (257 atoms): 2,653 s on 32 vCPUs (Intel Xeon 6975P-C).", "r²SCAN saddle search and search for lower states, in the DFT code (257 atoms): 1,546 s on 32 vCPUs (AMD EPYC 9755).", "r²SCAN saddle searches and searches for lower states under strain, in the DFT code (257 atoms): 4,881 s on 32 vCPUs (AMD EPYC 9755).", "HSE06 relaxation and search for lower states of the perfect supercell, in the DFT code (256 atoms): 62 s on one H200.", "HSE06 relaxation and search for lower states, in the DFT code (257 atoms): 61 s on one H100.", "HSE06 saddle search and search for lower states, in the DFT code (257 atoms): 168 s on one H100.", "PBEsol relaxation and search for lower states of the perfect supercell, in the DFT code (256 atoms): 256 s on 16 vCPUs (AMD EPYC).", "PBEsol relaxation and search for lower states, in the DFT code (257 atoms): 425 s on 16 vCPUs (AMD EPYC 9755).", "PBEsol saddle search and search for lower states, in the DFT code (257 atoms): 3,011 s on 16 vCPUs (Intel Xeon Platinum 8259CL)."]}